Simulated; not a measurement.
{"step": "HCHO* → CH2* + O*", "covered_by": "Me-amd*, 4 in the cell, or 2.5 a nm²", "abbreviations": {"Me-amd": "N,N'-dimethylacetamidinate, C4H9N2"}, "face": "Ir(111)", "about": "Part of a network of reactions for the thermal atomic layer deposition of Ir on itself. The slab was cut from the crystal at rev-vdW-DF2's lattice (a = 3.859 Å), and is 11.1 Å thick, with its lowest 67% of atoms held. In rev-vdW-DF2's tests of this slab with Cl, CO and an adatom, a finer k-mesh than the energies' moved an energy of adsorption by up to 0.02 eV (1.0%), a wider cell (where the site was the same) by 0.05 eV (2.3%), and more held layers by 0.06 eV (2.9%), where the percentages are of those energies' mean size.", "method": "Plane-wave PAW DFT in our DFT code. rev-vdW-DF2 made the structures and vibrations, from starts that learned potentials proposed, and r²SCAN+rVV10, optB88-vdW and RPBE are single points on those structures. optB88-vdW is close kin to rev-vdW-DF2, so their agreement shows little. RPBE has no dispersion, so it binds large fragments too weakly, to the slab and to each other. A star marks what is adsorbed. Energies are electronic, with no zero-point energy unless they say so. PET-MAD ran with D3 dispersion. The slab is Ir150, with its lowest 100 atoms held, in a cell of 1.61 nm² by 30 Å, with a dipole correction. Its k-mesh is 2×2 shifted for structures and 3×3 shifted for energies, which are extrapolated from a Gaussian smearing of 0.2 eV. Each energy had a search for lower electronic states. rev-vdW-DF2's also tested for a magnet, and the other methods have spin only where it found one. In a bond or a structure the slab's atoms are marked (s) and the layer's (l), and z is from the slab's highest atom under the layer alone. Atoms count as bonded within 1.22 times the sum of their covalent radii plus 0.1 Å, and hollows of different stacking aren't told apart. Wavenumbers are with the slab held still, so by the reduced mass the stretch of a bond to one of its atoms is too low, by up to about half where that atom is much the lighter. The layer is held still too, so the stretch of a heavy atom's bond to one of its light atoms can be several times too low. The layer's copies are spectators, and whatever the equation names is added to them. Every structure has that same count, which stay whole on the slab but are arranged anew, and its energy is taken against the layer alone, as its own search arranged it, which needn't be the lowest way. What is added can squeeze the spectators into the rest of a small cell, which can cost more than on a wide face at this coverage. Only a metal atom that is added, bare or in a complex, may bond to spectators, and not if one of its ligands is their like. Any other bond to one counts as another species, and so as another step. Whether such a layer would form, or last at a process's temperature, isn't tested here. Each reactant and product is at its lowest found, in a cell of its own with the whole layer.", "the_layer_alone_in_rev-vdW-DF2": {"copies_by_their_bonds": {"N to 1 Ir (×2)": 4}}, "search": "The learned potential PET-MAD began 18 scans and 40 guesses with the bonds half made, tried tops in 64 further arrangements of the spectators, and refined the lowest. DFT tried 2 of its lowest paths, and a lower one may exist. Moves between sites, of the spectators too, are taken to be faster than the step.", "known_errors": ["Against 15 barriers of small molecules on Ru, Rh, Ir and NiAl, derived from measurements (three are those of functionals that match molecular beams, one of them RPBE), the mean absolute error was 0.41 eV (46% of the mean size) in rev-vdW-DF2, 0.50 (55%) in r²SCAN+rVV10, 0.35 (39%) in optB88-vdW and 0.16 (18%) in RPBE. On average rev-vdW-DF2 put the 7 from the gas 0.56 eV (77%) too low, the 5 splittings on the surface 0.29 eV (31%) too low and the 3 recombinations 0.28 eV (22%) too high. In rev-vdW-DF2, 29 differences between them of over 0.2 eV (0.87 on average) were 58% off, and 86% had the right sign. So rev-vdW-DF2 missed our pass mark (0.2 eV and 25%, with differences under 50% off and 85% right in sign). RPBE met it. Trends between faces are barely tested. No measured case had a halogen, a precursor or a large ligand, or was on Mo or a silicide.", "That check is of clean faces. Among spectators only two values were checked, water's binding among O on Ru and CO's barrier to burning among O on Rh (with 0.44 of a layer, against the measured 0.5), and the mean absolute error was 0.18 eV (20% of the mean size) in rev-vdW-DF2, 0.33 (37%) in r²SCAN+rVV10, 0.18 (21%) in optB88-vdW and 0.27 (30%) in RPBE. These are too few for a pass.", "A lower arrangement may exist. A fragment that is no step's reactant has seldom had such a start.", "Of 161 random states and tops on covered faces, a search twice as long from another seed found one lower by over 0.1 eV for 29 (18%), by 1.12 eV at most, and only a higher one for 25. It found one for 1 of the 2 that had none.", "In 14 random cases with no spin in the narrower cells, VASP's r²SCAN+rVV10 gave the saddles' heights over their two ends within 0.008 eV of this program's on average (1.0% of their mean size), and 0.04 eV at worst."], "outcome": "The top is a saddle that was converged on DFT's forces, with a negative curvature along its mode. DFT relaxations from its two sides gave the structures before and after it. Those could stop at 0.05 eV/Å, so either may be a shelf and no true minimum.", "top_above_the_reactants_eV": {"covered": {"rev-vdW-DF2": 1.09, "r²SCAN+rVV10": 1.13, "optB88-vdW": 1.07, "RPBE": 1.11, "range": "0.06 eV, 5% of their mean size (0.06 eV without RPBE)"}}, "top_above_the_free_molecule_eV": {"covered": {"rev-vdW-DF2": -0.02, "r²SCAN+rVV10": -0.19, "optB88-vdW": -0.04, "RPBE": 0.83, "range": "1.02 eV, 378% of their mean size (0.17 eV without RPBE)", "signs": "differ, but only by RPBE's"}, "clean": {"rev-vdW-DF2": -0.09, "r²SCAN+rVV10": -0.3, "optB88-vdW": -0.08, "RPBE": 0.71}}, "top_above_the_products_eV": {"covered": {"rev-vdW-DF2": 1.13, "r²SCAN+rVV10": 1.23, "optB88-vdW": 1.08, "RPBE": 1.13, "range": "0.15 eV, 13% of their mean size (0.15 eV without RPBE)"}, "clean": {"rev-vdW-DF2": 1.15, "r²SCAN+rVV10": 1.25, "optB88-vdW": 1.1, "RPBE": 1.12}}, "reaction_energy_eV": {"covered": {"rev-vdW-DF2": -0.04, "r²SCAN+rVV10": -0.09, "optB88-vdW": 0.0, "RPBE": -0.02, "range": "0.09 eV, of values near zero (0.09 eV without RPBE)", "signs": "too near zero to tell"}}, "rise_of_the_top_from_the_clean_face_eV": {"rev-vdW-DF2": 0.07, "r²SCAN+rVV10": 0.11, "optB88-vdW": 0.04, "RPBE": 0.12, "range": "0.08 eV, of values near zero (0.07 eV without RPBE)", "signs": "agree"}, "rates": {"about": "By transition-state theory, at kT/h over the highest in free energy of the top and the two sides, with no tunnelling, diffusion or count of equivalent paths. Where two fragments meet, a constant is per site, and is to be multiplied by both coverages. The adsorbate's atoms vibrate harmonically on a rigid slab, with imaginary modes and those under 50 cm⁻¹ raised to that, which understates the entropy of what is loosely bound. They leave out the layer's own vibrations and the entropy of its arrangements.", "°C": [200, 300, 400], "forward": {"rev-vdW-DF2_zero_point_change_to_the_top_eV": -0.07, "rev-vdW-DF2_prefactor_over_the_top_at_300_°C_per_s": "5.5e+12", "log10_rate_constant_per_s": {"rev-vdW-DF2": [1.8, 3.8, 5.2], "r²SCAN+rVV10": [1.4, 3.4, 4.8], "optB88-vdW": [2.0, 3.9, 5.3], "RPBE": [1.7, 3.6, 5.1], "range": [0.6, 0.5, 0.5], "range_without_RPBE": [0.6, 0.5, 0.5]}}, "backward": {"rev-vdW-DF2_zero_point_change_to_the_top_eV": -0.01, "rev-vdW-DF2_prefactor_over_the_top_at_300_°C_per_s": "8.9e+12", "log10_rate_constant_per_s": {"rev-vdW-DF2": [1.0, 3.1, 4.6], "r²SCAN+rVV10": [0.0, 2.3, 3.9], "optB88-vdW": [1.6, 3.6, 5.0], "RPBE": [1.1, 3.2, 4.6], "range": [1.6, 1.3, 1.1], "range_without_RPBE": [1.6, 1.3, 1.1]}}, "from_the_gas": {"about": "Of an ideal gas that is trapped at every collision, and then either leaves or takes this step, on 15 sites a nm². It assumes a free way to where the path begins, which may be a ready hole in the layer, so the real chance may be orders of magnitude lower.", "collisions_per_site_and_s_at_10_Pa": [15000.0, 13000.0, 12000.0], "log10_chance_per_collision_if_the_way_in_is_free": {"rev-vdW-DF2": [-4.2, -4.1, -4.1], "r²SCAN+rVV10": [-2.4, -2.6, -2.8], "optB88-vdW": [-4.0, -3.9, -3.9], "RPBE": [-13.3, -11.6, -10.4], "range": [10.9, 9.0, 7.6], "range_without_RPBE": [1.8, 1.5, 1.3]}}}, "in_rev-vdW-DF2": {"apart": {"HCHO*": "C to 1 Ir; O to 1 Ir", "CH2*": "C to 2 Ir", "O*": "O to 3 Ir"}, "along_the_path": {"before": {"eV_against_the_top_on_the_structures_mesh": -1.01, "parting_C1–O4_Å": 1.42, "bonded": "C to 1 Ir; O to 2 Ir"}, "top": {"eV_against_the_top_on_the_structures_mesh": 0.0, "parting_C1–O4_Å": 2.19, "bonded": "C to 1 Ir; O to 2 Ir"}, "after": {"eV_against_the_top_on_the_structures_mesh": -0.41, "parting_C1–O4_Å": 3.0, "bonded": "C to 1 Ir; O to 3 Ir"}}, "at_the_top": {"bonds_to_the_slab_Å": {"C1–Ir(s)": [1.92], "O4–Ir(s)": [2.06, 2.06]}, "own_bonds_Å": {"C1–H2": 1.1, "C1–H3": 1.1}, "bader_charge_e": -0.8, "bader_charges_e": {"C1": -0.08, "H2": 0.04, "H3": 0.03, "O4": -0.78}, "work_function_eV": {"the_layer_alone": 3.1, "with_it": 3.05}, "wavenumbers_cm-1": "335i 184 210 289 485 490 651 759 900 1331 2940 3033", "to_the_nearest_spectators_Å": ["O4–H(l) 2.47", "H3–H(l) 3.00", "C1–C(l) 3.25"], "structure_Å": "C1 0.00 0.00 1.88; H2 -0.55 -0.76 2.46; H3 0.39 0.84 2.48; O4 -1.85 1.09 1.43; Ir(s) 0.46 -0.24 0.04; Ir(s) -2.24 -0.21 -0.12; Ir(s) -0.89 2.12 -0.08; H(l) -2.18 2.84 3.14; H(l) 1.86 3.37 3.12; C(l) 2.74 -1.55 2.68"}}, "notes": ["Some of the clean face's values are from a cell of another width."], "doubts": ["The barrier to getting through the layer from the gas has no estimate here, and may be what limits this step.", "Some of these results are doubtful; see the notes after them."], "notes_on_the_results": {"doubts": ["In rev-vdW-DF2 1 of 2 starts of CH2* on the clean face didn't stay as they were. The lowest of those became CH* + H*, 0.62 eV below the given state, which may be short-lived."]}, "run_times": ["a search for a fragment's layers with the learned potential PET-MAD (270 atoms): 10,262 s on 16 vCPUs (AMD EPYC).", "anneals by molecular dynamics, and relaxations with a learned potential, and not DFT (210 atoms): 48 s on one shared H100.", "relaxations with a learned potential, and not DFT (210 atoms): 1 s on one shared H100.", "rev-vdW-DF2 relaxation of a slab in our DFT code, 4 runs (210 atoms): 426 to 557 s each on 16 vCPUs (AMD EPYC).", "rev-vdW-DF2 single point on a slab in our DFT code, with a search for lower electronic states, 2 runs (210 to 214 atoms): 820 to 1,086 s each on 32 vCPUs (AMD EPYC, Intel Xeon).", "a search for a fragment's poses with the learned potential PET-MAD (154 atoms): 419 s on 16 vCPUs (AMD EPYC).", "a search for a step's saddles with the learned potential PET-MAD, 2 runs (154 to 214 atoms): 2,572 to 2,929 s each on 16 vCPUs (AMD EPYC, Intel Xeon).", "a search for a fragment's poses among spectators with the learned potential PET-MAD (214 atoms): 1,308 s on 16 vCPUs (Intel Xeon).", "rev-vdW-DF2 search for a saddle and its ends in our DFT code, with the learned potential PET-MAD choosing the steps (214 atoms): 3,443 s on 16 vCPUs (Intel Xeon).", "r²SCAN+rVV10 single point on a slab in our DFT code, with a search for lower electronic states, 2 runs (210 to 214 atoms): 394 to 612 s each on 32 vCPUs (AMD EPYC, Intel Xeon).", "optB88-vdW single point on a slab in our DFT code, with a search for lower electronic states, 2 runs (210 to 214 atoms): 167 to 194 s each on 32 vCPUs (AMD EPYC, Intel Xeon).", "RPBE single point on a slab in our DFT code, with a search for lower electronic states, 2 runs (210 to 214 atoms): 106 to 217 s each on 32 vCPUs (AMD EPYC, Intel Xeon).", "rev-vdW-DF2 single point on a slab in our DFT code, with a search for lower electronic states (210 atoms): 254 s on 16 vCPUs (Intel Xeon).", "rev-vdW-DF2 force constants of an adsorbate by finite differences in our DFT code (214 atoms): 1,921 s on 16 vCPUs (Intel Xeon)."]}